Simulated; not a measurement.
{"formula": "La3CrWO6S3", "space_group": "P6_3/m", "property": "refractive index and optical absorption", "method": {"name": "r²SCAN by independent particles, moved to HSE06's gap, without excitons, local fields, phonons or spin–orbit coupling", "program": "dft", "known_error": "We have no test on magnets, and in our tests on 54 other crystals with direct gaps over 1.2 eV, it missed the refractive index measured below the gap by 3% on average."}, "notes": ["In a magnet one shift for all transitions is crude, and those within an ion's own shell, which colour many such crystals, are missing. If p, d or f levels of W form a band edge, spin–orbit coupling mixes them, which can brighten a weak or forbidden transition, though not one that parity forbids, and can shrink the spread between polarisations. r²SCAN misplaces the f levels of La, so the transitions from or to them are unreliable.", "The onsets share the error of HSE06's gap. In our tests on 44 magnetic insulators of 3d metals, HSE06 missed the measured gap, mostly an edge of absorption, by 0.7 eV on average, and was usually too wide.", "The remaining notes are on the crystal's structure and ground state.", "r²SCAN can choose the wrong magnetic order, or give one to a crystal that really has none."], "caution": "The crystal's structure or ground state is in some doubt; see the notes after the results.", "values": {"refractive_index_at_long_wavelengths": 2.48, "electronic_permittivity": 6.16, "refractive_index_at_589_nm": 2.64, "refractive_index_at_589_nm_by_polarisation": {"across c": 2.58, "along c": 2.74}, "birefringence_at_long_wavelengths": 0.131, "birefringence_at_589_nm": 0.161, "abbe_number": null, "onset_of_direct_absorption_at_1_per_μm_eV": 2.69, "onset_above_band_gap_eV": 0.05, "onset_of_direct_absorption_at_10_per_μm_eV": 3.29, "direct_absorption_at_589_nm_per_μm": 0, "efficiency_of_an_ideal_solar_cell_0.5_μm_thick_by_direct_absorption_percent": 8.5}, "structure": {"cell": {"a": 9.455, "c": 5.553}, "sites": [["La", "6h", 0.4081, 0.0889, 0.25], ["Cr", "2b", 0, 0, 0], ["W", "2c", "1/3", "2/3", 0.25], ["O", "12i", 0.1631, 0.5284, 0.0265], ["S", "6h", 0.0442, 0.8199, 0.25]], "relaxed_in": "r²SCAN", "starting_structure": "a calculated one from the Materials Project"}, "ground_state": {"method": "r²SCAN", "program": "dft", "energy_above_hull_meV_per_atom": 0, "magnetic_order": "antiferromagnetic"}, "notes_on_the_results": {"notes": ["Every transition is moved up by 0.71 eV, which makes the least direct gap 2.69 eV, as in HSE06. The band gap in HSE06 is 2.64 eV, and without phonons nothing is absorbed between the two.", "The transition across r²SCAN's least direct gap, at Γ, is weak: its Kane energy 2|p|²/m is 0.34 eV, as a mean over polarisations (0.51 across c and 0.00 along c). That is summed over the 2 transitions within about 0.03 eV of the lowest. The first transition at that point whose mean Kane energy is 1 eV or more lies 1.97 eV higher.", "Some polarisation reaches 1 per μm at 2.69 eV, and at 2.95 eV all of them do, a spread of 0.26 eV. By axis, it is first reached at 2.69 eV across c and 2.95 eV along c.", "Up to 10 eV, the mean ε₂, smoothed, has peaks of 1.2 at 2.9 eV, 6.7 at 5.0 eV, 7.6 at 6.7 eV and 6.8 at 9.0 eV.", "The mean index rises by 0.1826 from 656 to 486 nm, for an Abbe number of 9.0, which doesn't count, since the crystal absorbs at or near those wavelengths.", "Sunlight (AM1.5G) offers 4.6 mA/cm² above the band gap of 2.64 eV, of which a film 500 nm thick on a mirror, with no reflection at its front, absorbs 4.0 by direct transitions. With only the radiative loss of a perfect absorber with that gap, a film's efficiency would be 8.5%.", "The remaining notes are on the crystal's structure and ground state.", "Without a U, the gap in r²SCAN of a compound with moments on an open d shell can be several times too narrow."]}, "run_times": {"this_property": ["HSE06 single point with band energies (28 atoms, 36 k-points, bands at 3 k-points, spin-polarised): 2.3 min on 16 vCPUs (AMD EPYC).", "r²SCAN single point with independent-particle optics, 2 runs (28 atoms, 112 k-points, spin-polarised): 61 s (1 k-point for the optics, 133 empty bands) and 45 min (182 empty bands) on 16 vCPUs (AMD EPYC).", "Together these used 13 vCPU-hours."]}}